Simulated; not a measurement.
{"formula": "SrGeO3", "space_group": "C2/c", "property": "electric field gradients and quadrupole couplings", "method": {"name": "r²SCAN", "program": "dft", "known_error": "In our tests on 74 crystals, 83 quadrupole couplings of various elements lay typically 10% from the measured ones, and within 25% four times in five, though small ones can be far off."}, "notes": ["The gradients are for atoms at rest. Vzz is the tensor's principal value of largest size. A coupling is the size of eQVzz/h, for the isotope's tabulated quadrupole moment Q (Stone, IAEA, INDC(NDS)-0833, 2021). A site's number counts its element's sites in the structure's order.", "The remaining notes are on the crystal's structure and ground state.", "A crystal with this formula and space group has been made, but this one began from another, predicted structure, and needn't have the same arrangement of atoms.", "The gap in r²SCAN is typically 20 to 30% too narrow, by our tests."], "caution": "The crystal's structure or ground state is in some doubt; see the notes after the results.", "values": {"sites": {"Sr1": {"Vzz_1e21_V_per_m2": 7.6, "asymmetry": 0.65, "isotope": "87Sr", "quadrupole_coupling_size_MHz": 56.1, "highest_NQR_line_MHz": 9.02}, "Sr2": {"Vzz_1e21_V_per_m2": -9.29, "asymmetry": 0.31, "isotope": "87Sr", "quadrupole_coupling_size_MHz": 68.5, "highest_NQR_line_MHz": 11.3}, "Ge": {"Vzz_1e21_V_per_m2": -13.2, "asymmetry": 0.56, "isotope": "73Ge", "quadrupole_coupling_size_MHz": 62.7, "highest_NQR_line_MHz": 10.2}, "O1": {"Vzz_1e21_V_per_m2": 9.83, "asymmetry": 0.12, "Vzz_axis": "towards a neighbouring Ge", "isotope": "17O", "quadrupole_coupling_size_MHz": 6.08, "highest_NQR_line_MHz": 1.82}, "O2": {"Vzz_1e21_V_per_m2": 9.81, "asymmetry": 0.05, "Vzz_axis": "towards a neighbouring Ge", "isotope": "17O", "quadrupole_coupling_size_MHz": 6.07, "highest_NQR_line_MHz": 1.82}, "O3": {"Vzz_1e21_V_per_m2": 10.4, "asymmetry": 0.49, "Vzz_axis": "at 22° to its shortest bond (to Ge)", "isotope": "17O", "quadrupole_coupling_size_MHz": 6.44, "highest_NQR_line_MHz": 1.85}}}, "structure": {"cell": {"a": 10.736, "b": 10.325, "c": 5.53, "beta": 100.53}, "sites": [["Sr", "4e", 0, 0.1006, 0.25], ["Sr", "4e", 0, 0.6793, 0.25], ["Ge", "8f", 0.2153, 0.4084, 0.2611], ["O", "8f", 0.122, 0.1009, 0.6764], ["O", "8f", 0.1314, 0.2732, 0.1574], ["O", "8f", 0.1552, 0.4699, 0.5265]], "relaxed_in": "r²SCAN", "starting_structure": "a calculated one from the Alexandria database"}, "ground_state": {"method": "r²SCAN", "program": "dft", "energy_above_hull_meV_per_atom": 49, "magnetic_order": "none"}, "notes_on_the_results": {"notes": ["By Löwdin's projections, O1's p orbital along the axis of Vzz holds 1.52 electrons, and the two across it 1.76 each on average; O2's p orbital along the axis of Vzz holds 1.52 electrons, and the two across it 1.76 each on average; O3's p orbital along the axis of Vzz holds 1.51 electrons, and the two across it 1.77 each on average. These counts move charge from anions to cations, so they compare only between sites with like neighbours, and to about 0.03 electron. In our tests such counts followed large changes of a gradient, but not always those of about 10%.", "The remaining notes are on the crystal's structure and ground state.", "The crystal lies 49 meV per atom above another structure of this formula, a measured one (COD 1530475) in space group P-1."]}, "run_times": {"this_property": ["r²SCAN single point with electric field gradients (20 atoms, 144 k-points): 9 s on 16 vCPUs (AMD EPYC).", "r²SCAN single point (20 atoms, 144 k-points): 17 s on 16 vCPUs (AMD EPYC).", "Together these used 6.9 vCPU-minutes."]}}